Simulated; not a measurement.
{"formula": "CaPd3Sn2", "space_group": "P6/mmm", "property": "relaxed structure and formation energy", "method": {"name": "r²SCAN", "program": "dft", "known_error": "On alloys and other crystals with few anions or none in our tests, it missed measured formation enthalpies by 0.05 eV per atom and volumes by 1.5% on average. Its competing phases and elements may have used any of our builds. Put on one zero, their energies agreed within 0.13 meV per atom in nine of ten, but about one magnetic run in fifty ended in another state."}, "notes": ["A learned potential took the relaxation's first steps, and DFT finished it. No distortion of lower symmetry was looked for, except any that an order of spins or orbitals brings, so the crystal may be unstable against one.", "The values with spin–orbit coupling rest on a further run, with no atom moved. All the others leave it out.", "The hull is built from a list of measured and predicted phases of these elements, in the same method. Most of those were relaxed by a learned potential and then loosely by DFT, which in a few left the potential's cell as it was.", "In our tests the cohesive energies of 22 transition metals missed by 0.4 eV per atom on average, and a compound carries its elements' errors in proportion.", "The states at the Fermi level are averaged over about 0.1 eV.", "The formation energy is relative to fcc Ca, fcc Pd (ferromagnetic in r²SCAN, unlike the real metal; the moments lower that metal by about 10 meV per Pd atom) and grey Sn.", "r²SCAN puts grey tin, the reference for Sn, about 0.1 eV per atom too far below white tin, the metal (against the real difference in Mehl et al., arXiv:2010.07168). So a metal's formation energy can be about 0.1 eV too high for each Sn atom, as our fit to measured intermetallics also finds, with a wide scatter. That changes its energy above the hull only where elemental Sn is a competing phase."], "values": {"formation_energy_eV_per_atom": -0.645, "energy_above_hull_meV_per_atom": 56, "cohesive_energy_eV_per_atom": 4.13, "band_gap_eV": 0.0, "states_at_fermi_level_per_eV_per_atom": 0.47, "unenhanced_sommerfeld_coefficient_mJ_per_K2_per_mol_of_atoms": 1.11, "density_g_per_cm3": 7.97, "volume_Å3_per_atom": 20.72, "magnetic_order": "none", "formation_energy_with_spin_orbit_eV_per_atom": -0.642, "band_gap_with_spin_orbit_eV": 0.0, "states_at_fermi_level_with_spin_orbit_per_eV_per_atom": 0.47, "dimensions_of_bonding": 3, "is_polar": false, "nearest_neighbours_Å": {"Pd–Sn": 2.69, "Ca–Sn": 3.38}, "neighbours": {"Ca": "6 Sn at 3.38 Å, 12 Pd at 3.60 Å and 2 Ca at 4.20 Å", "Pd": "4 Sn at 2.69 Å, 4 Pd at 2.92 Å and 4 Ca at 3.60 Å", "Sn": "6 Pd at 2.69 Å, 3 Ca at 3.38 Å and 3 Sn at 3.38 Å"}, "lowest_mixture_of_other_formulas": [{"formula": "CaPd6Sn4", "space_group": "P-6m2", "share_of_atoms": 0.458, "formation_energy_eV_per_atom": -0.613, "structure_is_from": "Alexandria"}, {"formula": "CaPd4Sn2", "space_group": "I4/mcm", "share_of_atoms": 0.292, "formation_energy_eV_per_atom": -0.673, "structure_is_by_analogy": true}, {"formula": "CaPdSn", "space_group": "Pnma", "share_of_atoms": 0.25, "formation_energy_eV_per_atom": -0.843, "structure_is_from": "the Materials Project"}], "energy_above_that_mixture_meV_per_atom": 42}, "structure": {"cell": {"a": 5.848, "c": 4.198}, "sites": [["Ca", "1a", 0, 0, 0], ["Pd", "3g", 0.5, 0, 0.5], ["Sn", "2c", "1/3", "2/3", 0]], "relaxed_in": "r²SCAN", "before_relaxation": {"source": "a calculated one from the Alexandria database", "space_group": "P6/mmm", "cell": {"a": 5.886, "c": 4.24}, "sites": [["Ca", "1a", 0, 0, 0], ["Pd", "3g", 0.5, 0, 0.5], ["Sn", "2c", "1/3", "2/3", 0]]}}, "notes_on_the_results": {"notes": ["The crystal lies 56 meV per atom above another structure of this formula, one built by analogy with a form of CePd₃Sn₂, in space group Pnma. That structure has a formation energy of −0.701 eV per atom and 19.6 Å³ per atom, and is listed with 24 atoms in its primitive cell. On its own mesh of k-points, that structure's gap is zero in r²SCAN.", "No lower state came from starting with parallel spins."]}, "run_times": {"relaxation_and_ground_state": ["The learned potential PET-MAD, first guess at the structure, which DFT may not use (6 atoms): 10 s on 4 vCPUs (Intel Xeon).", "r²SCAN single point, 5 runs (6 atoms): from 6 s (324 k-points, light settings) to 22 s (972 k-points) on 4 vCPUs (Intel Xeon), summing to 61 s.", "r²SCAN relaxation (6 atoms, 441 k-points, 5 steps): 10 s on 4 vCPUs (Intel Xeon).", "r²SCAN relaxation (6 atoms, 972 k-points, 4 steps): 11 s on 16 vCPUs (Intel Xeon).", "r²SCAN single point with band energies (6 atoms, 490 k-points, bands at 164 k-points): 13 s on 4 vCPUs (Intel Xeon).", "r²SCAN single point with density of states (6 atoms, 175 k-points, 1,400-point k-mesh for the density of states): 9 s on 4 vCPUs (Intel Xeon).", "r²SCAN+SOC single point with density of states (6 atoms, 175 k-points, 1,400-point k-mesh for the density of states): 7 s on 16 vCPUs (AMD EPYC).", "Together these used 12 vCPU-minutes."]}}